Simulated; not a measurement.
{"formula": "Ca4PtGa", "space_group": "C2/c", "property": "plasma frequency and Fermi velocity", "method": {"name": "r²SCAN", "program": "The DFT code and BoltzTraP2 26.3.1", "known_error": "In our tests on 28 metals, its plasma frequencies missed the measured ones by 13% in the median and were mostly too high, most of all in the magnets Fe and FeSn, at 1.7 and 2.6 times the measured."}, "notes": ["BoltzTraP2 interpolated the bands from 455 irreducible k-points. The sums over the Fermi surface are at 300 K, without spin–orbit coupling. The plasma frequency is Drude's, unscreened. All electrons are taken to have one mean free path λ, which isn't calculated. Correlations that make electrons heavier are left out.", "These are the figures of the magnetic order that is given, and can change much with that order."], "caution": "The crystal's structure or ground state is in some doubt; see the notes after the results.", "structure": {"cell": {"a": 9.321, "b": 13.679, "c": 6.57, "beta": 121.78}, "sites": [["Ca", "8f", 0.1212, 0.1748, 0.0847], ["Ca", "8f", 0.2057, 0.4405, 0.2778], ["Pt", "4e", 0, 0.0056, 0.25], ["Ga", "4e", 0, 0.6364, 0.25]], "relaxed_in": "r²SCAN", "starting_structure": "a calculated one from the Alexandria database"}, "values": {"plasma_frequency_eV": 2.38, "rms_fermi_velocity_1e5_m_per_s": 3.16, "resistivity_times_mean_free_path_1e-16_ohm_m2": 30.1, "lowest_plasma_frequency_eV": 2.24, "highest_plasma_frequency_eV": 2.64, "resistivity_times_mean_free_path_along_best_axis_1e-16_ohm_m2": 26.6, "resistivity_times_mean_free_path_along_worst_axis_1e-16_ohm_m2": 32.7, "spin_polarisation_of_current_percent": -1}, "ground_state": {"method": "r²SCAN", "program": "dft", "energy_above_hull_meV_per_atom": 62, "magnetic_order": "ferromagnetic", "kind_of_order_is_decided_in_this_method": false}, "notes_on_the_results": {"notes": ["The plasma frequency is 2.64 eV at 3° from c and 2.24 across that direction, with a root mean square of 2.38.", "The resistivity times λ is 26.6 × 10⁻¹⁶ Ω m² along c, 31.8 normal to the bc plane and 32.7 along b, with a harmonic mean of 30.1.", "The mean plasma frequency is 1.68 eV for the majority spin and 1.69 eV for the minority spin, which add in squares. In these sums the two spins have 0.32 and 0.32 states per eV and atom, with root-mean-square velocities of 3.15 and 3.17 × 10⁵ m/s. With one relaxation time, the current's spin polarisation is 1%, in favour of the minority spin.", "The remaining notes are on the crystal's structure and ground state.", "The magnetic order is undecided, since no order with opposed spins was tried. DFT often gives a metal weak moments that the real one lacks, so this one's may not be real."]}, "run_times": {"this_property": ["r²SCAN single point with band energies, 5 runs (12 atoms, 288 k-points, spin-polarised): from 44 s (bands at 72 k-points) to 72 s (bands at 455 k-points) on 16 vCPUs (AMD EPYC), summing to 4.9 min.", "BoltzTraP2, band interpolation and Boltzmann transport, 3 runs (12 atoms): from 3 s (15 bands, 72 irreducible k-points) to 4 s (16 bands, 455 irreducible k-points) on 4 vCPUs (AMD EPYC), summing to 10 s.", "Together these used 79 vCPU-minutes."]}}